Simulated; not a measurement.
{"formula": "C16H12Mn3N2O16", "space_group": "P-1", "property": "band gap", "method": {"name": "HSE06, without phonons or spin–orbit coupling", "program": "dft", "known_error": "In our tests on eight chalcogenides of divalent manganese, HSE06 missed the measured gap by 0.3 eV on average, and was about 1 eV too narrow in the one oxide."}, "notes": ["Whether the gap is direct is judged in the zone of the magnetic cell, which is twice as large as the crystal's primitive cell and folds its bands.", "Excitations within a partly filled d shell can absorb light far below this gap.", "The remaining notes are on the crystal's structure and ground state.", "r²SCAN+rVV10 can choose the wrong magnetic order, or give one to a crystal that really has none."], "values": {"band_gap_eV": 2.65, "gap_type": "indirect, but nearly direct", "least_direct_gap_eV": 2.67}, "structure": {"cell": {"a": 6.324, "b": 8.391, "c": 9.785, "alpha": 109.7, "beta": 96.44, "gamma": 100.55}, "sites": [["N", "2i", 0.3136, 0.146, 0.5526], ["H", "2i", 0.0442, 0.3437, 0.1224], ["H", "2i", 0.1297, 0.7949, 0.6374], ["H", "2i", 0.2084, 0.7244, 0.9277], ["H", "2i", 0.2066, 0.8295, 0.216], ["H", "2i", 0.4476, 0.2462, 0.1197], ["H", "2i", 0.5147, 0.6419, 0.9782], ["Mn", "1a", 0, 0, 0], ["Mn", "2i", 0.4299, 0.4393, 0.6733], ["C", "2i", 0.0839, 0.5947, 0.3442], ["C", "2i", 0.1613, 0.788, 0.4181], ["C", "2i", 0.1753, 0.8692, 0.5691], ["C", "2i", 0.2189, 0.8885, 0.3346], ["C", "2i", 0.255, 0.0484, 0.6316], ["C", "2i", 0.2819, 0.1459, 0.7943], ["C", "2i", 0.2907, 0.0677, 0.4066], ["C", "2i", 0.3492, 0.1851, 0.3238], ["O", "2i", 0.0692, 0.7494, 0.9546], ["O", "2i", 0.0997, 0.4776, 0.6425], ["O", "2i", 0.2123, 0.5183, 0.2701], ["O", "2i", 0.2264, 0.0593, 0.872], ["O", "2i", 0.2882, 0.121, 0.1852], ["O", "2i", 0.3625, 0.3079, 0.8398], ["O", "2i", 0.4581, 0.3377, 0.3994], ["O", "2i", 0.4493, 0.654, 0.887]], "relaxed_in": "r²SCAN+rVV10", "starting_structure": "a measured one from the Crystallography Open Database"}, "ground_state": {"method": "r²SCAN+rVV10", "program": "dft", "energy_above_hull_meV_per_atom": 145, "band_gap_eV": 1.08, "magnetic_order": "antiferromagnetic"}, "run_times": {"this_property": ["HSE06 single point with band energies (98 atoms, 6 k-points, bands at 6 k-points, spin-polarised): 2.6 min on 32 vCPUs (AMD EPYC)."]}}